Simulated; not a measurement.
{"formula": "Mn3Sn(PO4)6", "space_group": "P1", "property": "band gap and magnetic moments under pressure", "method": {"name": "r²SCAN+U (U = 1.7 eV on Mn), from cells of slightly less and more volume with the shape and atoms relaxed, at 0 K", "program": "dft", "known_error": "In our tests of r²SCAN on nine mostly stiff crystals without moments, the gap's dE/d ln V was on average 1.0 eV from the measured one and its dE/dP 7 meV per GPa, though a soft crystal's error per GPa can be many times that, and those tests say nothing of a magnet's slopes."}, "notes": ["The slopes leave out spin–orbit coupling, which can change them.", "The remaining notes are on the crystal's structure and ground state.", "In our tests on oxides, the gap in r²SCAN with a U missed measured ones by 0.5 eV on average, and was about as often too wide as too narrow.", "r²SCAN+U can choose the wrong magnetic order, or give one to a crystal that really has none."], "caution": "The crystal's structure or ground state is in some doubt; see the notes after the results.", "values": {"gap_slope_with_pressure_meV_per_GPa": -18.3, "gap_slope_with_log_volume_eV": 1.21, "least_direct_gap_slope_with_log_volume_eV": 1.56, "log_moment_slope_with_log_volume": 0.17, "hydrostatic_bulk_modulus_GPa": 66.2}, "structure": {"cell": {"a": 8.186, "b": 8.209, "c": 8.637, "alpha": 61.69, "beta": 89.78, "gamma": 60.17}, "sites": [["Mn", "1a", 0, 0, 0], ["Mn", "1a", 0.2104, 0.5771, 0.6297], ["Mn", "1a", 0.7126, 0.5916, 0.1074], ["Sn", "1a", 0.4989, 0.0181, 0.4696], ["P", "1a", 0.0954, 0.0884, 0.2974], ["P", "1a", 0.3174, 0.086, 0.8084], ["P", "1a", 0.3973, 0.5181, 0.3007], ["P", "1a", 0.6013, 0.5031, 0.8111], ["P", "1a", 0.8303, 0.7826, 0.3029], ["P", "1a", 0.8965, 0.7923, 0.8056], ["O", "1a", 0.1029, 0.6683, 0.7877], ["O", "1a", 0.1143, 0.0637, 0.1301], ["O", "1a", 0.153, 0.8699, 0.4726], ["O", "1a", 0.1675, 0.0215, 0.8473], ["O", "1a", 0.2028, 0.6994, 0.1389], ["O", "1a", 0.2309, 0.159, 0.3113], ["O", "1a", 0.2428, 0.3028, 0.7987], ["O", "1a", 0.3436, 0.1123, 0.6269], ["O", "1a", 0.3598, 0.4884, 0.4823], ["O", "1a", 0.4576, 0.4433, 0.7906], ["O", "1a", 0.4734, 0.3078, 0.3015], ["O", "1a", 0.5145, 0.9014, 0.9676], ["O", "1a", 0.5445, 0.5865, 0.2649], ["O", "1a", 0.5571, 0.7098, 0.635], ["O", "1a", 0.5862, 0.5348, 0.9747], ["O", "1a", 0.621, 0.9047, 0.3116], ["O", "1a", 0.7434, 0.9385, 0.6187], ["O", "1a", 0.8132, 0.312, 0.8502], ["O", "1a", 0.8517, 0.9686, 0.1577], ["O", "1a", 0.8601, 0.6175, 0.2503], ["O", "1a", 0.8662, 0.6127, 0.9488], ["O", "1a", 0.8772, 0.9498, 0.8627], ["O", "1a", 0.881, 0.2727, 0.2607], ["O", "1a", 0.9814, 0.6493, 0.4914]], "relaxed_in": "r²SCAN+U (U = 1.7 eV on Mn)", "starting_structure": "a calculated one from the Alexandria database"}, "ground_state": {"method": "r²SCAN+U", "program": "dft", "energy_above_hull_meV_per_atom": 87, "band_gap_eV": 0.17, "band_gap_with_spin_orbit_eV": 0.16, "magnetic_order": "antiferromagnetic", "kind_of_order_is_decided_in_this_method": false}, "notes_on_the_results": {"notes": ["With 1% less and more volume (steps of 0.01 in ln V), and the shape and atoms relaxed, in the same magnetic order, the pressure changes by +0.68 and −0.65 GPa, which is a bulk modulus of 66.2 GPa. Each 1% of volume changes a by 0.36%, b by 0.33% and c by 0.33%, and the angles too.", "The r²SCAN+U gap changes by −12 meV when squeezed and by +12 meV when stretched, so dE/d ln V is 1.21 eV and dE/dP is −18.3 meV per GPa.", "The least direct gap changes by −16 meV when squeezed and by +16 meV when stretched, so its dE/d ln V is 1.56 eV and its dE/dP is −23.5 meV per GPa.", "The integral of the spin density's size, which is 0.34 μB per atom, changes by −0.17% when squeezed and by +0.16% when stretched, so d ln m/d ln V is 0.17.", "The remaining notes are on the crystal's structure and ground state.", "The crystal's relaxation began in space group R3 with 34 atoms in the primitive cell, and didn't keep that symmetry.", "The magnetic order is undecided, since the lowest states are too close to rank with confidence.", "Against the structure on which the magnetic orders were first compared, the lowest one's relaxation shifts atoms by up to 0.20 Å.", "The magnetic order is in doubt, since the runs that ranked the orders may have filled the orbitals differently.", "The ground state's band edges weren't searched for again with spin–orbit coupling, so its gap with that may be too wide."]}, "run_times": {"this_property": ["r²SCAN+U relaxation in a fixed cell, 9 runs (68 atoms, 60 k-points, spin-polarised): from 2.8 min (2 steps) to 7.5 min (8 steps) on 16 vCPUs (AMD EPYC), summing to 53 min.", "r²SCAN+U single point with band energies, 3 runs (68 atoms, 60 k-points, spin-polarised): from 5.8 min (bands at 109 k-points) to 7.8 min (bands at 136 k-points) on 16 vCPUs (AMD EPYC), summing to 20 min.", "Together these used 19 vCPU-hours."]}}